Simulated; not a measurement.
{"material": "amorphous SiO₂/largely crystalline HfO₂ with an oxide layer of C, at 10.9×10¹⁴ cations/cm²", "family": "thinner and thicker dipole layers between amorphous silica and largely crystalline hafnia", "design": {"dopant": "C", "codopant": null, "share": 50, "cations": 12}, "added_cations_1e14_per_cm2": {"C": 10.88}, "method": "Learned potentials made this structure. NEP89 quenched the two films, and PET-MAD relaxed them, and then, with every mass set to 25 u, melted the middle of the stack at 5000 K, held it at 3200 K for 4.5 ps, cooled it to 1400 K in 9 ps and then to 100 K, and relaxed it. r²SCAN at 500 eV (PAW, Γ point, dipole correction) then relaxed it for up to 12 steps, towards 0.12 eV/Å. Atoms tagged 0 stayed where the potentials put them, and those tagged 2 moved as one body. The undoped stacks' and crystalline oxides' values were calculated beforehand in the DFT code, with the same PAW files. A threshold shift is the vacuum step of a blank, which is the same stack with a layer of HfO₂, less this stack's. In trials with C alone, at eight cations a cell, no chain of bonds joined the silica to the hafnia in 12 of 16 cells. The shift of such a cell is that of two separate faces with the oxide between them, and not of a bonded gate stack. About half of the carbon was free CO₂. The blank's layer has as many cations as this one. What HSE06 adds to the blank is taken from a blank with eight. No cell was tested for whether bonds still join the silica to the hafnia.", "check_against_measurements": "At this dose the method failed its check. With La, Al and Y, mean shifts from the blank were 0.37 V off, where predicting no shift gives 0.29, though the three came out in the measured order. From the stack with no layer, which wasn't the check's zero, they were 0.20 V off. The measured values were interpolated or scaled from other doses, and the other elements and quantities are unchecked at this one. No measured shift was compared for C.", "limits": "There is no silicon channel, gate metal or fixed charge, and the layer was put at the interface by hand. The potentials have no explicit long-range electrostatics. PET-MAD's energies favour large dipoles more than r²SCAN's do, so it probably exaggerates differences between layers. The slab's free faces can set its gap. The melt's height is fixed by an assumed volume for each oxide, which the added thickness mostly repeats.", "note": "This is one small glass. Its step scatters from glass to glass by 0.6 to 1.2 V, depending on the layer, so only the mean of many is a prediction. A state's shares are as the DFT code divides it among the atoms, and another division would give other shares.", "zero_of_the_shifts": "The blank only adds HfO₂ to HfO₂, which should shift nothing, yet its vacuum step lies 0.41 ± 0.05 V from that of the stack with no layer, for an unknown cause. So the zero of these shifts is unsure by about that much, and those from the blank were mostly more negative than the measured ones.", "r2SCAN": {"vacuum_step_hafnia_less_silica_eV": -2.761, "slab_gap_eV": 2.709, "highest_filled_state_shares": {"Si": 0.05, "O": 0.94, "Hf": 0.0, "C": 0.01}, "lowest_empty_state_shares": {"Si": 0.0, "O": 0.39, "Hf": 0.59, "C": 0.02}, "threshold_shift_V": 0.826, "largest_force_left_eV_per_angstrom": 3.854, "dopants": {"C": {"effective_coordination_number": 2.16, "oxygen_bond_angstrom": 1.197, "share_of_its_oxygens_on_Si": 0.11, "share_of_its_oxygens_on_Hf": 0.3}}, "Si_O_Si_bridges": 46, "oxygens_on_one_Si": 4, "O_O_bonds": 0}, "structure_from_the_learned_potentials": {"cell_angstrom": [10.5, 10.5, 32.0], "elements": "Si O Si Si Si O O Si O O Si O O O O O Si O Si O O O O Si O Si Si O O O O Si O O O Si Si Si O O O Si Si Si Si O Si O O O O O O Si O O Si O O O O O O O O O Si O O Si O O Hf Hf O O O O Hf O Hf O O O O O O O Hf O O O O Hf Hf O O O Hf Hf O O Hf Hf O O O Hf O O O O O O O Hf Hf O Hf O O O O O O O O Hf O Hf O Hf Hf O O Hf O Hf O Hf O Hf Hf O O C O O C C O O O C O O O O C O O C O C O O O O C O C C O O O O C C O O", "tags": "000101000001100001110101011000110100001110110110101011000011010011101011212221211122111211212222122122212211221122212211112211121211211221221111111111111111111111111111111111111111", "positions_angstrom": [[4.517, 4.554, 6.093], [3.075, 4.313, 6.786], [4.161, 9.939, 6.11], [7.787, 7.205, 11.943], [8.043, 7.101, 6.176], [4.416, 0.439, 10.085], [4.951, 3.144, 5.437], [3.866, 0.668, 8.591], [1.1, 3.578, 8.453], [8.564, 9.489, 8.542], [5.426, 1.963, 6.454], [10.361, 8.143, 13.437], [1.804, 0.624, 13.793], [9.339, 2.092, 8.181], [1.422, 2.11, 6.346], [8.844, 5.83, 5.579], [1.598, 0.598, 6.926], [7.93, 8.465, 12.97], [4.087, 9.51, 10.809], [9.273, 9.809, 11.292], [9.036, 8.365, 6.238], [3.769, 6.102, 11.527], [6.899, 2.22, 7.019], [1.133, 7.501, 14.285], [2.257, 0.732, 8.405], [5.152, 6.716, 10.941], [9.139, 8.909, 9.951], [7.51, 6.721, 7.673], [4.508, 1.939, 7.808], [8.569, 0.456, 6.284], [0.185, 8.59, 9.542], [1.428, 8.433, 10.546], [5.689, 4.797, 7.2], [1.617, 4.375, 11.624], [2.621, 10.382, 5.891], [6.006, 6.187, 7.972], [9.541, 4.578, 6.295], [8.461, 1.982, 6.8], [5.192, 8.346, 10.752], [5.601, 6.058, 9.521], [2.861, 8.856, 9.94], [9.264, 9.726, 7.074], [0.311, 1.33, 13.795], [2.184, 5.876, 11.9], [1.624, 3.633, 6.9], [3.781, 9.89, 12.354], [2.333, 9.796, 13.086], [5.227, 0.574, 5.639], [6.353, 6.476, 11.998], [0.638, 4.596, 6.036], [0.372, 2.094, 12.331], [5.017, 7.252, 7.251], [2.355, 8.615, 14.184], [9.36, 9.311, 12.874], [9.304, 4.631, 7.928], [4.519, 5.859, 5.102], [5.155, 7.275, 5.625], [0.322, 10.137, 7.119], [8.972, 7.81, 21.277], [5.222, 3.496, 11.245], [6.736, 7.377, 5.241], [1.77, 6.252, 13.411], [4.384, 8.617, 5.204], [4.37, 9.854, 7.75], [1.396, 6.864, 10.891], [9.869, 3.592, 10.402], [0.201, 3.593, 11.813], [8.979, 3.137, 5.778], [5.042, 5.361, 16.974], [10.008, 3.449, 8.813], [4.631, 5.401, 14.691], [9.812, 4.23, 13.048], [3.704, 2.894, 25.378], [1.956, 6.384, 22.719], [8.947, 1.484, 24.892], [3.706, 1.522, 26.852], [1.957, 4.012, 25.076], [5.58, 6.896, 20.813], [0.205, 2.898, 25.373], [7.236, 2.597, 23.208], [5.451, 1.227, 22.761], [6.587, 5.061, 19.998], [5.453, 1.484, 24.892], [3.702, 6.782, 26.823], [1.892, 4.983, 21.211], [0.192, 7.818, 23.204], [7.204, 0.096, 22.954], [1.959, 9.269, 25.064], [5.459, 6.46, 22.894], [5.479, 2.708, 21.298], [7.205, 4.343, 26.896], [8.971, 2.503, 21.227], [3.701, 4.34, 26.898], [0.208, 8.152, 25.344], [5.453, 5.49, 26.462], [8.953, 4.009, 25.081], [3.645, 8.576, 19.271], [3.71, 9.578, 26.882], [8.958, 0.228, 26.47], [0.201, 9.079, 21.601], [5.452, 4.01, 25.086], [0.207, 4.343, 26.891], [7.207, 8.149, 25.348], [3.546, 3.719, 21.394], [0.204, 6.782, 26.816], [5.45, 6.737, 24.87], [3.676, 2.608, 23.171], [8.975, 6.413, 22.722], [5.462, 9.267, 25.067], [1.957, 6.742, 24.866], [0.693, 7.156, 15.76], [4.372, 5.188, 20.03], [7.202, 1.524, 26.853], [0.209, 9.58, 26.882], [0.207, 1.523, 26.843], [8.988, 1.202, 22.787], [3.709, 8.15, 25.346], [7.202, 6.783, 26.824], [7.379, 3.746, 21.474], [3.814, 7.861, 23.103], [7.079, 5.278, 22.806], [0.22, 5.306, 23.039], [8.949, 6.739, 24.866], [7.211, 9.579, 26.887], [7.102, 7.869, 23.12], [3.855, 5.266, 22.755], [0.212, 0.035, 23.049], [1.956, 5.49, 26.454], [7.268, 9.594, 19.152], [7.202, 2.896, 25.379], [0.194, 2.594, 23.205], [7.354, 9.161, 21.541], [8.954, 5.49, 26.457], [8.917, 6.026, 12.189], [3.703, 0.101, 22.96], [5.46, 0.228, 26.471], [1.96, 1.486, 24.89], [0.205, 3.848, 21.554], [8.957, 9.267, 25.065], [1.96, 0.228, 26.468], [6.679, 1.267, 18.604], [1.929, 1.196, 22.784], [3.548, 9.157, 21.529], [5.446, 9.929, 21.223], [9.0, 10.297, 21.226], [8.864, 5.139, 13.188], [7.192, 2.476, 15.896], [8.942, 9.079, 16.678], [5.21, 9.791, 15.696], [5.514, 5.688, 20.223], [10.336, 0.694, 18.107], [3.014, 0.85, 17.864], [8.078, 5.155, 14.094], [8.617, 7.964, 16.57], [8.664, 3.548, 17.327], [8.215, 6.884, 16.525], [3.578, 2.76, 19.049], [5.021, 0.215, 15.032], [0.016, 10.184, 18.618], [0.072, 2.211, 15.087], [0.196, 3.811, 19.238], [0.732, 3.962, 18.201], [1.911, 7.788, 21.295], [3.294, 1.806, 18.442], [9.033, 4.996, 21.249], [1.918, 10.289, 21.199], [8.199, 7.668, 10.427], [1.331, 9.419, 11.837], [4.848, 5.385, 15.824], [1.906, 2.496, 21.242], [7.96, 3.026, 16.565], [3.048, 7.731, 18.701], [7.083, 2.197, 11.725], [1.303, 4.078, 17.218], [0.207, 9.179, 19.195], [9.638, 0.158, 13.698], [6.972, 0.187, 18.852], [6.148, 2.842, 11.49], [2.458, 6.923, 18.155], [5.404, 8.886, 16.407]]}, "structure_after_r2SCAN": {"cell_angstrom": [10.5, 10.5, 32.0], "elements": "Si O Si Si Si O O Si O O Si O O O O O Si O Si O O O O Si O Si Si O O O O Si O O O Si Si Si O O O Si Si Si Si O Si O O O O O O Si O O Si O O O O O O O O O Si O O Si O O Hf Hf O O O O Hf O Hf O O O O O O O Hf O O O O Hf Hf O O O Hf Hf O O Hf Hf O O O Hf O O O O O O O Hf Hf O Hf O O O O O O O O Hf O Hf O Hf Hf O O Hf O Hf O Hf O Hf Hf O O C O O C C O O O C O O O O C O O C O C O O O O C O C C O O O O C C O O", "tags": "000101000001100001110101011000110100001110110110101011000011010011101011212221211122111211212222122122212211221122212211112211121211211221221111111111111111111111111111111111111111", "positions_angstrom": [[4.517, 4.554, 6.093], [3.075, 4.313, 6.786], [4.161, 9.939, 6.11], [7.776, 7.08, 11.842], [8.043, 7.101, 6.176], [4.345, 0.335, 10.098], [4.951, 3.144, 5.437], [3.866, 0.668, 8.591], [1.1, 3.578, 8.453], [8.564, 9.489, 8.542], [5.426, 1.963, 6.454], [10.385, 7.796, 13.271], [1.857, 0.522, 13.67], [9.339, 2.092, 8.181], [1.422, 2.11, 6.346], [8.844, 5.83, 5.579], [1.598, 0.598, 6.926], [8.017, 8.276, 12.913], [4.014, 9.363, 10.704], [9.283, 9.652, 11.247], [9.036, 8.365, 6.238], [3.821, 5.897, 11.401], [6.899, 2.22, 7.019], [1.158, 7.227, 14.118], [2.257, 0.732, 8.405], [5.167, 6.616, 10.874], [9.099, 8.794, 9.888], [7.51, 6.721, 7.673], [4.508, 1.939, 7.808], [8.569, 0.456, 6.284], [0.115, 8.353, 9.51], [1.376, 8.246, 10.485], [5.689, 4.797, 7.2], [1.684, 4.164, 11.562], [2.621, 10.382, 5.891], [6.006, 6.187, 7.972], [9.541, 4.578, 6.295], [8.461, 1.982, 6.8], [5.144, 8.23, 10.623], [5.682, 5.945, 9.518], [2.777, 8.723, 9.86], [9.264, 9.726, 7.074], [0.335, 1.206, 13.706], [2.259, 5.667, 11.772], [1.624, 3.633, 6.9], [3.71, 9.582, 12.287], [2.266, 9.622, 13.018], [5.227, 0.574, 5.639], [6.306, 6.461, 12.014], [0.638, 4.596, 6.036], [0.306, 1.937, 12.219], [5.017, 7.252, 7.251], [2.231, 8.506, 14.209], [9.471, 9.091, 12.791], [9.304, 4.631, 7.928], [4.519, 5.859, 5.102], [5.155, 7.275, 5.625], [0.322, 10.137, 7.119], [9.949, 7.078, 19.218], [5.434, 2.913, 10.614], [6.736, 7.377, 5.241], [1.979, 6.075, 13.305], [4.384, 8.617, 5.204], [4.37, 9.854, 7.75], [1.425, 6.687, 10.848], [9.841, 3.564, 10.401], [0.227, 3.458, 11.752], [8.979, 3.137, 5.778], [6.148, 4.082, 15.508], [10.008, 3.449, 8.813], [5.483, 3.745, 13.281], [9.921, 4.214, 12.993], [4.689, 2.149, 23.207], [2.935, 5.66, 20.557], [9.932, 0.738, 22.721], [4.691, 0.776, 24.681], [2.942, 3.267, 22.904], [6.613, 6.507, 18.804], [1.19, 2.152, 23.202], [8.232, 1.887, 20.999], [6.432, 0.496, 20.552], [7.57, 4.641, 17.977], [6.438, 0.738, 22.721], [4.687, 6.036, 24.652], [2.89, 4.288, 19.047], [1.2, 7.076, 21.066], [8.181, -0.639, 20.816], [2.944, 8.523, 22.893], [6.411, 5.692, 20.77], [6.434, 2.059, 19.118], [8.19, 3.597, 24.725], [9.951, 1.773, 19.038], [4.686, 3.594, 24.727], [1.193, 7.407, 23.173], [6.438, 4.745, 24.29], [9.938, 3.264, 22.91], [4.709, 8.077, 17.125], [4.695, 8.833, 24.711], [9.942, -0.518, 24.298], [1.183, 8.354, 19.456], [6.437, 3.264, 22.915], [1.192, 3.597, 24.72], [8.192, 7.403, 23.177], [4.531, 3.053, 19.249], [1.189, 6.036, 24.645], [6.435, 5.992, 22.699], [4.655, 1.885, 21.014], [9.932, 5.648, 20.564], [6.447, 8.521, 22.896], [2.942, 5.996, 22.694], [0.739, 6.642, 15.542], [5.36, 4.811, 18.158], [8.187, 0.779, 24.682], [1.194, 8.834, 24.711], [1.192, 0.778, 24.672], [9.938, 0.472, 20.574], [4.694, 7.404, 23.174], [8.187, 6.037, 24.653], [8.362, 3.031, 19.181], [4.819, 7.142, 20.995], [8.028, 4.512, 20.633], [1.203, 4.574, 20.834], [9.934, 5.993, 22.695], [8.196, 8.834, 24.716], [8.058, 7.121, 21.026], [4.78, 4.512, 20.747], [1.17, -0.673, 20.889], [2.941, 4.745, 24.283], [7.678, 8.23, 17.254], [8.187, 2.15, 23.208], [1.183, 1.889, 21.02], [8.299, 8.38, 19.389], [9.939, 4.744, 24.286], [8.86, 5.837, 11.951], [4.663, -0.619, 20.893], [6.445, -0.518, 24.3], [2.945, 0.74, 22.719], [1.188, 3.138, 19.294], [9.942, 8.522, 22.894], [2.945, -0.518, 24.297], [7.336, -0.279, 16.087], [2.901, 0.501, 20.611], [4.542, 8.474, 19.426], [6.387, 9.376, 19.18], [9.936, 9.528, 19.066], [8.965, 5.114, 13.06], [7.992, 2.226, 14.673], [9.756, 8.358, 16.035], [5.924, 9.342, 13.947], [6.536, 5.282, 18.196], [11.378, -0.186, 16.233], [4.131, 0.515, 15.739], [8.261, 5.245, 14.033], [9.969, 7.115, 16.16], [8.891, 3.111, 16.652], [9.238, 6.194, 16.572], [4.431, 2.489, 16.935], [5.982, -0.165, 13.331], [0.985, 9.247, 16.639], [0.116, 2.173, 14.905], [1.179, 3.143, 17.05], [1.548, 3.43, 15.95], [2.954, 7.091, 19.198], [4.267, 1.49, 16.329], [10.006, 4.264, 19.099], [2.925, 9.589, 19.118], [8.096, 7.593, 10.336], [1.254, 9.234, 11.793], [5.854, 3.936, 14.376], [2.932, 1.8, 19.075], [8.586, 2.636, 15.597], [4.35, 7.175, 16.432], [7.381, 1.708, 10.978], [2.12, 3.849, 15.031], [1.418, 8.331, 17.31], [9.798, -0.104, 13.67], [7.527, -1.286, 16.617], [6.407, 2.31, 10.789], [4.06, 6.286, 15.775], [5.872, 8.391, 14.657]]}, "run_times": ["melt and quench of 2 cells with the learned potential PET-MAD, 64 runs (180 atoms): 2,877 to 6,051 s each on 4 vCPUs (AMD EPYC, Intel Xeon).", "r²SCAN relaxation, 117 runs (180 atoms): 285 to 1,718 s each on 16 vCPUs (AMD EPYC, Intel Xeon).", "HSE06 single point, 3 runs (180 atoms): 545 to 676 s each on 16 vCPUs (AMD EPYC).", "r²SCAN relaxation, 4 runs (180 atoms): 902 to 1,943 s each on 16 vCPUs (AMD EPYC, Intel Xeon)."]}